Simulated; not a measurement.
{"subject": "A step of wet etching: the Si–H bond of Si(SiH₃)₂(OH)–H, attacked in water by H₂O₂ with F⁻, as an oxidant, with 3 further water molecules", "context": "The cluster is a free molecule that stands for one site of silicon, with no lattice to hold it. The etchant is met in buffered HF with H₂O₂. Clusters and etchants are crossed systematically, so this needn't be a workable etch, and one step's rate isn't a film's etch rate.", "cluster_smiles": "O[Si:1]([SiH3])([SiH3])[H:2]", "etchant_smiles": "[OH:3][OH:4].[F-]", "numbered_atoms": "1 is the centre, 2 leaves it, and 3 or an atom like it attacks, and parts from 4. Protons on N, O, S and halogens are free to move, so the names are of the starting forms.", "total_charge": -1, "method": {"search": "A learned potential (OrbMol-v2), with a correction for the solvent that we fitted to DFT, searched at random for the complexes, intermediates and saddles, with protons passing directly or by way of the other molecules. It kept only paths on which the named etchant breaks the named bond, though a water may bind the centre too, and which leave the cluster's other bonds whole. So an attack by another of the molecules, on another bond or on a capping group may be faster. Most of that search ran on a quicker network that we taught to copy the potential, which then refined the lowest. All structures are closed shells, so no path by way of radicals, or of the solid's own electrons and holes, was searched.", "structures_and_vibrations": "B3LYP-D4 in PySCF, in a C-PCM continuum of water with SMD's radii (but at least 2 Å for metals), then converged the lowest candidates, followed each saddle downhill to both its ends by relaxations in short steps, and gave the vibrations, by differences of its forces. Its basis is def2-SVP on H to F, and def2-TZVP on heavier atoms without the main groups' f functions, with diffuse functions on N, chalcogens and halogens. Every structure, vibration and energy here is from DFT or beyond. ", "energies": "Final energies are single points by PySCF, in the def2-TZVPD basis with density fitting, in SMD's continuum of water at 25 °C, with SMD18's radii for Br and I and at least 2 Å for each metal. Elements past Kr have def2's scalar-relativistic core potentials, and there is no other relativity, no spin–orbit coupling and no counterpoise correction. The second continuum is C-PCM, with 1.2 times the van der Waals radii (1.32 Å for H, and at least 2.4 Å for metals) and no surface tensions. The values in a vacuum are on the same structures. There most ions with two or more negative charges don't bind their last electrons, which only the basis holds in. CCSD(T) is a composite estimate of its basis limit in a vacuum, with ωB97M-V's solvation energy added: Hartree–Fock in quadruple zeta, MP2's correlation extrapolated from triple and quadruple zeta (both by PySCF), and Psi4's DLPNO-CCSD(T) less its local MP2 in triple zeta, with its normal cut-offs, but for a tight one on pairs and looser ones on triples. The bases are jun-cc-pV(n+d)Z for H, B to F and Al to Cl, cc-pwCVnZ for the d block, and aug-cc-pwCVnZ less its highest diffuse shell for the heavier p block, with core potentials from Cu on. The d block's outer cores and the heavier p block's d shells are correlated, and other cores are frozen. On 14 small reactions of ours, the local approximation was 0.014 eV (0.6% of their mean size) from canonical CCSD(T) on average, and at most 0.04 eV (3%), and bound every complex a little too weakly.", "charges_and_bond_orders": "Charges, Wiberg's bond orders (both in intrinsic atomic orbitals) and frontier levels are ωB97M-V's in SMD. Atoms are numbered by their lines in that point's own structure, and angles are in degrees.", "free_energies": "A free energy adds to each method's energy the zero-point and thermal terms of a rigid rotor and harmonic oscillator, with Grimme's free-rotor entropy for soft modes, at 1 mol/L. Each state is the lowest arrangement that was found for it, with no symmetry number or entropy of conformers, so values are for one bond. Changes of conformer and of hydrogen bonds, the moves of protons away from an intermediate's centre or within the reactants' and products' complexes, and a metal's uptake of water are all taken to be fast.", "barriers_and_rates": "The barrier is the largest rise in free energy along the path, from the separate reactants, their complex, or any intermediate that is reached before that rise's top. B3LYP-D4, with estimated thermal terms, judges which minima off the path are so reached. But where such a minimum seemed deep enough to raise the barrier, and its way in lay within about 30 kJ/mol of that top, ωB97M-V at 25 °C settles it for all methods. Every method's barrier is along the path that is lowest by ωB97M-V, which needn't be its own lowest. Rates are Eyring's, with no tunnelling or recrossing. The continuum is that of pure water at 25 °C at every temperature, which is a rough stand-in for a hot or concentrated bath, and its own entropy is counted in the energy. Bringing molecules together costs a gas's entropy here, so a barrier from the separate reactants probably grows too fast with temperature, by roughly 15 kJ/mol in 100 K, and these rates give no reliable activation energy."}, "known_errors": "These calculations missed their check against measurements, in every method. On 31 measured rates of molecules in water, ωB97M-V's barriers are 13 kJ/mol (17%) off on average, which is over a hundredfold in rate. It orders 49 of 53 clearly different pairs of molecules' rates rightly, but its differences are about as far off as the measured ones are large. Against 19 etch rates of Si, Ge and their compounds, each taken as one site's barrier, it's 27 kJ/mol (30%) off, and orders only 16 of 21 clear pairs rightly, so it doesn't predict selectivities. Its 22 activation energies are 30 kJ/mol (51%) too low on average. No molecule tested an oxidation, fluoride's attack on Si, or any bond of Si or Ge but Si–O, and nothing tested HfO₂, ZrO₂, a low-k film or any III–V compound but AlN. For Si–Si and Si–H bonds, ωB97M-V's barriers are 4 kJ/mol (5%) off on average against five etch rates of silicon, in baths with no oxidant. In our oxidations by peroxides, ωB97M-V is on average 14 kJ/mol (about 12% of the barrier) above CCSD(T) at 100 highest saddles whose O–O is over 1.7 Å, by up to 49, but on average level with it at 292 shorter ones. So a barrier with a long O–O is probably too high, and its choice between two mechanisms with unlike O–O lengths is unreliable. The products' complex is the lowest oxidised form that was found, which may lie further steps beyond the last saddle. In our own tests, three new searches in place of the one, with an earlier and less thorough way of following them up, moved 102 barriers by 4 kJ/mol (6%) on average, 13 of them by over 10, and by at most 26. Converging and vibrating the structures again in a triple-zeta basis on every atom moved 21 smaller cases' barriers by 1.2 kJ/mol (1.4%) on average, and by at most 4. The forces leave out the grid's response. Adding it, on a finer grid, moved 34 structures' free energies by 0.3 kJ/mol on average (0.4% of a typical barrier), and by at most 3.", "separate_reactants": {"about": "The zero of every level is the cluster alone at 1 mol/L, and the etchant together with its waters at 1 mol/L, each in the continuum. That leaves out the coming together of F⁻ and H₂O₂ from a dilute bath, whose free energy is −6 kJ/mol by ωB97M-V at 1 mol/L, from three waters round each. The etchant's waters are arranged as in a further search, for forms with fewer hydrogen bonds, whose softer vibrations lower the free energy. ", "cluster": {"centre": "Si2", "centre's_charge": 0.7, "centre's_neighbours": [{"atoms": "Si2–H6", "group": "H, which leaves", "length_ang": 1.486, "bond_order": 0.93, "charge": -0.14}, {"atoms": "Si2–O1", "group": "OH", "length_ang": 1.676, "bond_order": 0.74, "charge": -0.91, "hydrogen_bonds_accepted": 0, "angle_from_the_leaving_atom": 104}, {"atoms": "Si2–Si3", "group": "SiH₃", "length_ang": 2.355, "bond_order": 0.96, "charge": 0.35, "angle_from_the_leaving_atom": 110}, {"atoms": "Si2–Si4", "group": "SiH₃", "length_ang": 2.355, "bond_order": 0.96, "charge": 0.35, "angle_from_the_leaving_atom": 109}], "highest_filled_eV": -9.28, "lowest_empty_eV": 0.769}, "etchant_with_its_waters": {"molecules": "H₂O₂ + F⁻ + 3 H₂O", "highest_filled_eV": -10.671, "imaginary_modes_counted_as_real_per_cm": ["10i"]}}, "mechanism": "oxidation in several steps", "lowest_path_found": [{"point": "the reactants' complex", "molecules": "Si₃H₈O + H₂O₂ + F⁻ + 3 H₂O", "free_energy_at_25_C_kJ_per_mol": {"ωB97M-V": 30.6, "PBE0-D3(BJ)": 23.2, "r²SCAN-D4": 21.1, "LC-ωPBE-D3(BJ)": 32.8, "CCSD(T)": 33.9, "ωB97M-V in C-PCM": 25.0}, "energy_without_thermal_terms_by_ωB97M-V_kJ_per_mol": -49.9, "centre": "Si2", "centre's_charge": 0.69, "centre's_neighbours": [{"atoms": "Si2–H5", "group": "H, which leaves", "length_ang": 1.493, "bond_order": 0.9, "charge": -0.16}, {"atoms": "Si2–O1", "group": "OH", "length_ang": 1.661, "bond_order": 0.76, "charge": -0.91, "hydrogen_bonds_accepted": 1, "angle_from_the_leaving_atom": 110}, {"atoms": "Si2–Si3", "group": "SiH₃", "length_ang": 2.35, "bond_order": 0.98, "charge": 0.36, "angle_from_the_leaving_atom": 109}, {"atoms": "Si2–Si4", "group": "SiH₃", "length_ang": 2.355, "bond_order": 0.96, "charge": 0.34, "angle_from_the_leaving_atom": 108}]}, {"point": "saddle 1", "what": "Between the two ends of its descents, Si2–O6 forms and H19 moves from O6 to F8.", "unstable_mode_per_cm": "96i", "that_mode_mostly_changes": ["O6–H19", "Si2–O6", "F8–H19"], "free_energy_at_25_C_kJ_per_mol": {"ωB97M-V": 57.1, "PBE0-D3(BJ)": 60.4, "r²SCAN-D4": 52.0, "LC-ωPBE-D3(BJ)": 63.1, "CCSD(T)": 65.0, "ωB97M-V in C-PCM": 52.2}, "energy_without_thermal_terms_by_ωB97M-V_kJ_per_mol": -7.0, "note": "By ωB97M-V, with the thermal terms, it lies under a neighbouring minimum, and so is no barrier from that side.", "centre": "Si2", "centre's_charge": 0.69, "centre's_neighbours": [{"atoms": "Si2–H5", "group": "H, which leaves", "length_ang": 1.482, "bond_order": 0.91, "charge": -0.16}, {"atoms": "Si2–O1", "group": "OH", "length_ang": 1.773, "bond_order": 0.55, "charge": -0.9, "hydrogen_bonds_accepted": 1, "angle_from_the_leaving_atom": 93}, {"atoms": "Si2–Si3", "group": "SiH₃", "length_ang": 2.359, "bond_order": 0.94, "charge": 0.34, "angle_from_the_leaving_atom": 120}, {"atoms": "Si2–Si4", "group": "SiH₃", "length_ang": 2.351, "bond_order": 0.96, "charge": 0.34, "angle_from_the_leaving_atom": 118}, {"atoms": "Si2–O6", "group": "O(O)", "length_ang": 2.111, "bond_order": 0.29, "charge": -0.45, "hydrogen_bonds_accepted": 2, "angle_from_the_leaving_atom": 83}], "other_changing_bonds": [{"atoms": "O6–H19", "length_ang": 1.264, "bond_order": 0.38}, {"atoms": "F8–H19", "length_ang": 1.099, "bond_order": 0.45}]}, {"point": "intermediate 1", "what": "an adduct", "molecules": "Si₃H₉O₃⁻ + HF + 3 H₂O", "free_energy_at_25_C_kJ_per_mol": {"ωB97M-V": 60.6, "PBE0-D3(BJ)": 63.4, "r²SCAN-D4": 55.6, "LC-ωPBE-D3(BJ)": 67.5, "CCSD(T)": 66.6, "ωB97M-V in C-PCM": 50.9}, "energy_without_thermal_terms_by_ωB97M-V_kJ_per_mol": -11.2, "centre": "Si2", "centre's_charge": 0.7, "centre's_neighbours": [{"atoms": "Si2–H5", "group": "H, which leaves", "length_ang": 1.489, "bond_order": 0.9, "charge": -0.17}, {"atoms": "Si2–O1", "group": "OH", "length_ang": 1.883, "bond_order": 0.44, "charge": -0.85, "hydrogen_bonds_accepted": 1, "angle_from_the_leaving_atom": 91}, {"atoms": "Si2–Si3", "group": "SiH₃", "length_ang": 2.363, "bond_order": 0.93, "charge": 0.33, "angle_from_the_leaving_atom": 121}, {"atoms": "Si2–Si4", "group": "SiH₃", "length_ang": 2.357, "bond_order": 0.95, "charge": 0.34, "angle_from_the_leaving_atom": 119}, {"atoms": "Si2–O6", "group": "O(O)", "length_ang": 1.874, "bond_order": 0.44, "charge": -0.52, "hydrogen_bonds_accepted": 2, "angle_from_the_leaving_atom": 90}]}, {"point": "saddle 2", "what": "Between the two ends of its descents, H5–O7 forms, Si2–H5 breaks, O6–O7 breaks and H20 moves from F8 to O6.", "unstable_mode_per_cm": "639i", "that_mode_mostly_changes": ["H5–O7", "O6–O7", "O6–H20"], "free_energy_at_25_C_kJ_per_mol": {"ωB97M-V": 111.5, "PBE0-D3(BJ)": 93.8, "r²SCAN-D4": 60.4, "LC-ωPBE-D3(BJ)": 135.8, "CCSD(T)": 106.0, "ωB97M-V in C-PCM": 100.6}, "energy_without_thermal_terms_by_ωB97M-V_kJ_per_mol": 42.2, "centre": "Si2", "centre's_charge": 0.88, "centre's_neighbours": [{"atoms": "Si2–H5", "group": "H, which leaves", "length_ang": 1.606, "bond_order": 0.57, "charge": -0.19}, {"atoms": "Si2–O1", "group": "OH", "length_ang": 1.717, "bond_order": 0.62, "charge": -0.95, "hydrogen_bonds_accepted": 0, "angle_from_the_leaving_atom": 156}, {"atoms": "Si2–Si3", "group": "SiH₃", "length_ang": 2.367, "bond_order": 0.9, "charge": 0.3, "angle_from_the_leaving_atom": 88}, {"atoms": "Si2–Si4", "group": "SiH₃", "length_ang": 2.354, "bond_order": 0.92, "charge": 0.29, "angle_from_the_leaving_atom": 96}, {"atoms": "Si2–O7", "group": "O(O)", "length_ang": 1.753, "bond_order": 0.57, "charge": -0.54, "hydrogen_bonds_accepted": 1, "angle_from_the_leaving_atom": 64}], "other_changing_bonds": [{"atoms": "H5–O7", "length_ang": 1.784, "bond_order": 0.17}, {"atoms": "O6–O7", "length_ang": 1.653, "bond_order": 0.76}, {"atoms": "O6–H20", "length_ang": 1.298, "bond_order": 0.34}, {"atoms": "F8–H20", "length_ang": 1.072, "bond_order": 0.48}]}, {"point": "the products' complex", "molecules": "Si₃H₈O₂ + F⁻ + 4 H₂O", "free_energy_at_25_C_kJ_per_mol": {"ωB97M-V": -405.7, "PBE0-D3(BJ)": -405.4, "r²SCAN-D4": -412.7, "LC-ωPBE-D3(BJ)": -401.4, "CCSD(T)": -411.3, "ωB97M-V in C-PCM": -414.2}, "energy_without_thermal_terms_by_ωB97M-V_kJ_per_mol": -492.9, "centre": "Si2", "centre's_charge": 1.08, "centre's_neighbours": [{"atoms": "Si2–H5", "group": "H(O), which leaves", "length_ang": 2.295, "bond_order": 0, "charge": 0.38}, {"atoms": "Si2–O1", "group": "OH", "length_ang": 1.652, "bond_order": 0.78, "charge": -0.92, "hydrogen_bonds_accepted": 1}, {"atoms": "Si2–Si3", "group": "SiH₃", "length_ang": 2.358, "bond_order": 0.92, "charge": 0.32}, {"atoms": "Si2–Si4", "group": "SiH₃", "length_ang": 2.358, "bond_order": 0.92, "charge": 0.31}, {"atoms": "Si2–O7", "group": "OH", "length_ang": 1.655, "bond_order": 0.76, "charge": -0.94, "hydrogen_bonds_accepted": 0}]}], "barrier": {"at_25_C_kJ_per_mol": {"ωB97M-V": 111.5, "PBE0-D3(BJ)": 93.8, "r²SCAN-D4": 60.4, "LC-ωPBE-D3(BJ)": 135.8, "CCSD(T)": 106.0, "ωB97M-V in C-PCM": 100.6}, "range_over_the_methods_kJ_per_mol": 75.4, "that_range_as_percent_of_ωB97M-V's_barrier": 68, "by_ωB97M-V_it_runs": "from the separate reactants to saddle 2", "its_parts_by_ωB97M-V_kJ_per_mol": {"energy_in_a_vacuum": -39.2, "the_continuum": 81.5, "zero_point_energy": 2.3, "thermal_enthalpy": -7.4, "minus_T_times_entropy": 74.3}, "the_same_rise_by_the_structures'_B3LYP-D4_kJ_per_mol": 102.4}, "rates": [{"celsius": 25, "barrier_by_ωB97M-V_kJ_per_mol": 111.5, "log10_of_the_rate_per_second_with_1_mol_per_L_of_etchant_with_its_parts_together": {"ωB97M-V": -6.7, "PBE0-D3(BJ)": -3.6, "r²SCAN-D4": 2.2, "LC-ωPBE-D3(BJ)": -11.0, "CCSD(T)": -5.8, "ωB97M-V in C-PCM": -4.8}}, {"celsius": 80, "barrier_by_ωB97M-V_kJ_per_mol": 124.6, "log10_of_the_rate_per_second_with_1_mol_per_L_of_etchant_with_its_parts_together": {"ωB97M-V": -5.6, "PBE0-D3(BJ)": -3.0, "r²SCAN-D4": 2.0, "LC-ωPBE-D3(BJ)": -9.2, "CCSD(T)": -4.7, "ωB97M-V in C-PCM": -3.9}}], "another_path": {"mechanism": "oxidation in several steps", "points": ["the reactants' complex", "saddle 1", "intermediate 1", {"point": "saddle 3", "what": "Between the two ends of its descents, H12 moves from O9 to O1, H21 moves from O11 to O9 and H26 moves from F8 to O11.", "unstable_mode_per_cm": "809i", "that_mode_mostly_changes": ["O11–H21", "O9–H21"], "free_energy_at_25_C_kJ_per_mol": {"ωB97M-V": 85.7, "PBE0-D3(BJ)": 77.1, "r²SCAN-D4": 65.6, "LC-ωPBE-D3(BJ)": 87.8, "CCSD(T)": 101.1, "ωB97M-V in C-PCM": 80.2}, "energy_without_thermal_terms_by_ωB97M-V_kJ_per_mol": 22.7, "centre": "Si2", "centre's_charge": 0.74, "centre's_neighbours": [{"atoms": "Si2–H5", "group": "H, which leaves", "length_ang": 1.496, "bond_order": 0.89, "charge": -0.19}, {"atoms": "Si2–O1", "group": "OH", "length_ang": 1.844, "bond_order": 0.47, "charge": -0.88, "hydrogen_bonds_accepted": 1, "angle_from_the_leaving_atom": 88}, {"atoms": "Si2–Si3", "group": "SiH₃", "length_ang": 2.361, "bond_order": 0.93, "charge": 0.3, "angle_from_the_leaving_atom": 116}, {"atoms": "Si2–Si4", "group": "SiH₃", "length_ang": 2.369, "bond_order": 0.91, "charge": 0.32, "angle_from_the_leaving_atom": 123}, {"atoms": "Si2–O6", "group": "O(O)", "length_ang": 1.855, "bond_order": 0.47, "charge": -0.59, "hydrogen_bonds_accepted": 0, "angle_from_the_leaving_atom": 90}], "other_changing_bonds": [{"atoms": "O1–H12", "length_ang": 1.398, "bond_order": 0.27}, {"atoms": "F8–H26", "length_ang": 1.328, "bond_order": 0.26}, {"atoms": "O9–H12", "length_ang": 1.077, "bond_order": 0.57}, {"atoms": "O9–H21", "length_ang": 1.194, "bond_order": 0.44}, {"atoms": "O11–H21", "length_ang": 1.224, "bond_order": 0.41}, {"atoms": "O11–H26", "length_ang": 1.073, "bond_order": 0.58}]}, {"point": "intermediate 2", "what": "an adduct", "molecules": "Si₃H₁₀O₃ + F⁻ + 3 H₂O", "free_energy_at_25_C_kJ_per_mol": {"ωB97M-V": 46.7, "PBE0-D3(BJ)": 50.9, "r²SCAN-D4": 45.0, "LC-ωPBE-D3(BJ)": 54.3, "CCSD(T)": 54.7, "ωB97M-V in C-PCM": 39.7}, "energy_without_thermal_terms_by_ωB97M-V_kJ_per_mol": -22.1, "centre": "Si2", "centre's_charge": 0.65, "centre's_neighbours": [{"atoms": "Si2–H5", "group": "H, which leaves", "length_ang": 1.482, "bond_order": 0.92, "charge": -0.15}, {"atoms": "Si2–O1", "group": "OH₂", "length_ang": 2.304, "bond_order": 0.2, "charge": -0.78, "hydrogen_bonds_accepted": 0, "angle_from_the_leaving_atom": 78}, {"atoms": "Si2–Si3", "group": "SiH₃", "length_ang": 2.343, "bond_order": 0.97, "charge": 0.37, "angle_from_the_leaving_atom": 116}, {"atoms": "Si2–Si4", "group": "SiH₃", "length_ang": 2.349, "bond_order": 0.96, "charge": 0.37, "angle_from_the_leaving_atom": 118}, {"atoms": "Si2–O6", "group": "O(O)", "length_ang": 1.761, "bond_order": 0.58, "charge": -0.57, "hydrogen_bonds_accepted": 0, "angle_from_the_leaving_atom": 100}], "imaginary_modes_counted_as_real_per_cm": ["60i", "5i"]}, {"point": "saddle 4", "what": "Between the two ends of its descents, H5–O7 forms, Si2–H5 breaks, O6–O7 breaks, H12 moves from O1 to O9 and H21 moves from O9 to O6.", "unstable_mode_per_cm": "660i", "that_mode_mostly_changes": ["H5–O7", "O6–O7"], "free_energy_at_25_C_kJ_per_mol": {"ωB97M-V": 121.8, "PBE0-D3(BJ)": 100.4, "r²SCAN-D4": 64.0, "LC-ωPBE-D3(BJ)": 145.2, "CCSD(T)": 111.0, "ωB97M-V in C-PCM": 108.6}, "energy_without_thermal_terms_by_ωB97M-V_kJ_per_mol": 58.9, "centre": "Si2", "centre's_charge": 0.85, "centre's_neighbours": [{"atoms": "Si2–H5", "group": "H, which leaves", "length_ang": 1.62, "bond_order": 0.52, "charge": -0.16}, {"atoms": "Si2–O1", "group": "OH", "length_ang": 1.755, "bond_order": 0.55, "charge": -0.83, "hydrogen_bonds_accepted": 1, "angle_from_the_leaving_atom": 162}, {"atoms": "Si2–Si3", "group": "SiH₃", "length_ang": 2.355, "bond_order": 0.92, "charge": 0.31, "angle_from_the_leaving_atom": 91}, {"atoms": "Si2–Si4", "group": "SiH₃", "length_ang": 2.354, "bond_order": 0.92, "charge": 0.31, "angle_from_the_leaving_atom": 91}, {"atoms": "Si2–O7", "group": "O(O)", "length_ang": 1.722, "bond_order": 0.64, "charge": -0.59, "hydrogen_bonds_accepted": 0, "angle_from_the_leaving_atom": 62}], "other_changing_bonds": [{"atoms": "H5–O7", "length_ang": 1.715, "bond_order": 0.21}, {"atoms": "O6–O7", "length_ang": 1.705, "bond_order": 0.7}]}, "the products' complex"], "barrier_at_25_C_kJ_per_mol": {"ωB97M-V": 121.8, "PBE0-D3(BJ)": 100.4, "r²SCAN-D4": 65.6, "LC-ωPBE-D3(BJ)": 145.2, "CCSD(T)": 111.0, "ωB97M-V in C-PCM": 108.6}}, "net_reaction": {"about": "That bond's reaction with the neutral reagent, between separate molecules in the continuum with no explicit water, each at 1 mol/L but for water, which is pure. The path's own products may differ from these, as by taking up water. Against eight measured equilibria, ωB97M-V's net reactions are 28 kJ/mol (109%) too favourable for the four in which HF replaces a borate's OH, and 6 (47%) off on average for the rest.", "smiles": "OO + O[SiH]([SiH3])[SiH3] >> O + O[Si](O)([SiH3])[SiH3]", "free_energy_at_25_C_kJ_per_mol": {"ωB97M-V": -431.0, "PBE0-D3(BJ)": -423.0, "r²SCAN-D4": -425.9, "LC-ωPBE-D3(BJ)": -431.2, "CCSD(T)": -441.7, "ωB97M-V in C-PCM": -428.7}, "energy_without_thermal_terms_by_ωB97M-V_kJ_per_mol": -449.5}, "other_saddles_or_held_points": {"about": "These are the structures' own B3LYP-D4 energies, with no thermal terms, above the reactants' complex. None is on the paths above.", "list": [{"between": ["the reactants' complex", "the products' complex"], "is_a_saddle": true, "energy_kJ_per_mol": 103.4, "changing_bonds_ang": ["Si–H 1.58", "H–O 1.69", "O–O 1.75", "O–H 1.42", "F–H 1.01"]}]}, "starts_in_the_search": 7751, "series": ["Si–H, with OH or SiH₃ on the centre, in which what changes is the number of SiH₃ groups on the centre", "M(OH)–H with two M′H₃ groups, in which what changes is the elements M and M′", "Si(SiH₃)(OH)R–H, in which what changes is the group R on the centre", "Si(SiH₃)₂(OH)–H with each etchant"], "structures_ang": {"the separate cluster": ["O -0.884 -1.201 -1.616", "Si -0.354 0.138 -0.758", "Si -1.498 0.364 1.288", "Si 1.972 0.069 -0.392", "H -0.777 -2.074 -1.207", "H -0.682 1.289 -1.640", "H -1.045 1.600 1.982", "H -2.969 0.446 1.080", "H -1.213 -0.800 2.169", "H 2.719 -0.046 -1.674", "H 2.406 1.311 0.303", "H 2.326 -1.096 0.463"], "the reactants' complex": ["O -0.679 -1.192 0.095", "Si -0.933 -0.973 -1.532", "Si -3.057 -0.005 -1.805", "Si 0.694 0.411 -2.522", "H -0.912 -2.286 -2.242", "O -1.713 0.558 1.852", "O -0.626 0.866 2.747", "F 1.546 -1.973 0.864", "O 1.073 2.177 1.174", "O 2.878 0.231 0.643", "O 0.812 -1.491 3.383", "H 0.238 -1.534 0.403", "H -3.361 0.110 -3.257", "H -3.096 1.356 -1.209", "H -4.118 -0.828 -1.163", "H 0.391 0.563 -3.972", "H 0.681 1.764 -1.902", "H 2.067 -0.148 -2.390", "H -1.323 -0.130 1.243", "H -0.004 1.406 2.172", "H 1.739 1.482 0.922", "H 0.644 2.428 0.342", "H 3.251 0.264 -0.250", "H 2.396 -0.644 0.696", "H 1.128 -1.731 2.478", "H 0.285 -0.680 3.228"], "saddle 1": ["O 1.170 1.893 -1.251", "Si 0.342 0.637 -0.312", "Si -0.686 2.114 1.214", "Si 2.261 -0.561 0.327", "H -0.411 0.154 -1.493", "O -0.781 -0.841 0.693", "O -0.523 -2.152 0.130", "F -3.113 -0.509 0.520", "O -0.384 -1.251 3.398", "O 2.417 0.940 -3.492", "O -2.575 -2.020 -1.727", "H 1.808 2.434 -0.761", "H -1.702 2.951 0.513", "H 0.351 3.050 1.737", "H -1.353 1.491 2.388", "H 2.104 -1.473 1.490", "H 3.342 0.410 0.671", "H 2.785 -1.368 -0.813", "H -2.030 -0.663 0.631", "H -1.129 -2.179 -0.654", "H -0.788 -0.474 3.812", "H -0.506 -1.098 2.431", "H 1.975 1.294 -2.680", "H 2.798 0.095 -3.209", "H -3.006 -1.425 -1.078", "H -2.368 -1.450 -2.484"], "intermediate 1": ["O -0.075 -1.129 2.834", "Si 0.345 -0.399 1.150", "Si -1.009 1.465 1.676", "Si -0.611 -2.274 0.088", "H 1.800 -0.411 1.467", "O 0.700 0.441 -0.487", "O 1.617 -0.377 -1.274", "F 0.202 -3.444 3.367", "O -1.401 1.080 -2.112", "O 2.009 2.829 -0.544", "O 0.280 -0.428 -3.682", "H 0.305 -0.632 3.575", "H -0.936 2.624 0.744", "H -0.669 1.976 3.036", "H -2.438 1.041 1.731", "H -1.073 -1.962 -1.291", "H 0.334 -3.423 -0.019", "H -1.797 -2.780 0.837", "H 0.087 -2.436 3.132", "H 1.163 -0.423 -2.156", "H -0.669 0.908 -1.468", "H -1.387 2.038 -2.258", "H 1.395 3.479 -0.172", "H 1.515 1.972 -0.498", "H -0.424 0.165 -3.324", "H 0.738 0.101 -4.352"], "saddle 2": ["O -2.336 1.002 0.549", "Si -0.793 0.806 1.278", "Si -1.548 0.966 3.515", "Si 0.400 2.754 0.708", "H 0.479 -0.016 1.811", "O -1.163 -0.834 -1.082", "O -0.298 -0.562 0.300", "F -0.829 -3.157 -1.409", "O 1.853 -3.398 -1.799", "O 2.237 -0.779 -0.913", "O 0.576 0.402 -2.743", "H -2.394 0.546 -0.310", "H -2.663 1.930 3.766", "H -0.425 1.364 4.416", "H -2.031 -0.358 4.014", "H 0.969 2.678 -0.672", "H 1.550 2.992 1.630", "H -0.437 3.989 0.743", "H -0.583 -0.351 -1.740", "H -0.985 -2.106 -1.263", "H 2.012 -3.495 -2.751", "H 0.874 -3.381 -1.707", "H 1.449 -0.706 -0.333", "H 2.202 -1.710 -1.237", "H 1.324 0.066 -2.187", "H 0.563 1.359 -2.586"], "the products' complex": ["O 1.105 0.035 -0.181", "Si 0.747 -0.388 1.375", "Si 1.511 1.233 2.908", "Si 1.774 -2.489 1.668", "H -1.452 -0.769 0.839", "O -2.361 -0.989 -0.581", "O -0.887 -0.494 1.616", "F 0.075 2.053 -1.259", "O -0.147 -1.447 -2.236", "O -2.482 1.759 -0.878", "O -0.233 0.976 -3.626", "H 0.411 -1.077 -1.518", "H 0.933 2.571 2.600", "H 1.132 0.876 4.303", "H 2.995 1.347 2.853", "H 1.233 -3.481 0.698", "H 3.248 -2.407 1.469", "H 1.530 -3.010 3.042", "H -2.718 2.153 -0.025", "H -2.498 -0.022 -0.731", "H -1.656 -1.232 -1.227", "H -0.229 -0.684 -2.854", "H -1.503 1.925 -0.981", "H -1.116 1.225 -3.938", "H -0.122 1.449 -2.757", "H 0.709 0.886 -0.580"], "saddle 3": ["O -1.076 0.330 0.081", "Si 0.171 1.688 0.080", "Si 1.977 0.209 -0.274", "Si -0.473 2.288 2.280", "H -0.496 2.220 -1.149", "O 1.245 3.199 0.154", "O 1.952 3.398 -1.113", "F -0.212 -3.681 0.355", "O -1.476 -0.863 -2.050", "O -0.857 -1.733 1.925", "O -0.182 -2.899 -1.915", "H -1.327 -0.334 -1.124", "H 1.900 -0.969 0.640", "H 3.328 0.807 -0.072", "H 1.969 -0.362 -1.655", "H 0.334 3.339 2.961", "H -1.888 2.768 2.291", "H -0.444 1.090 3.170", "H -0.972 -0.369 0.771", "H 1.253 3.742 -1.699", "H -0.864 -1.887 -1.995", "H -2.422 -1.070 -2.114", "H -0.581 -2.503 1.349", "H -0.093 -1.555 2.494", "H -0.566 -3.585 -2.483", "H -0.200 -3.269 -0.907"], "intermediate 2": ["O -0.670 -0.073 0.138", "Si 0.729 1.732 0.435", "Si -1.072 2.789 -0.628", "Si 2.215 0.459 -0.866", "H 0.493 1.308 1.835", "O 1.872 3.046 0.694", "O 1.236 4.085 1.500", "F -0.039 -2.174 1.454", "O -2.176 -2.966 2.708", "O -0.943 -1.431 -2.258", "O 0.135 -3.465 -0.780", "H -0.811 -0.442 -0.767", "H -0.754 4.195 -1.003", "H -2.279 2.815 0.243", "H -1.435 2.065 -1.877", "H 3.532 1.128 -1.052", "H 2.459 -0.865 -0.237", "H 1.633 0.225 -2.215", "H -0.414 -0.870 0.696", "H 1.619 3.924 2.382", "H -1.364 -2.644 2.227", "H -2.798 -2.226 2.665", "H -0.263 -1.120 -2.875", "H -0.546 -2.226 -1.819", "H -0.431 -4.249 -0.717", "H 0.073 -3.020 0.116"], "saddle 4": ["O 1.227 0.374 -0.625", "Si 0.662 -0.431 0.828", "Si 1.282 1.246 2.360", "Si 2.099 -2.296 0.857", "H -0.307 -1.111 1.934", "O -1.575 -0.237 -1.119", "O -0.991 -0.688 0.419", "F 0.981 2.718 -0.933", "O 0.340 -0.990 -2.795", "O -1.725 2.504 -0.595", "O -4.000 -1.419 -0.841", "H 1.064 -0.095 -1.484", "H 0.155 2.199 2.581", "H 1.579 0.618 3.680", "H 2.471 2.062 1.981", "H 1.463 -3.472 0.193", "H 3.416 -2.086 0.186", "H 2.382 -2.701 2.264", "H -1.920 2.620 0.348", "H -1.655 0.735 -0.960", "H -0.488 -0.726 -2.305", "H 0.328 -0.478 -3.618", "H -0.771 2.719 -0.679", "H -3.115 -0.977 -0.930", "H -4.008 -1.768 0.062", "H 1.106 1.680 -0.810"]}, "run_times": ["search by a learned potential (OrbMol-v2) plus a model of solvation (26 atoms): 579 s on 32 vCPUs (AMD EPYC).", "convergence of saddles, with the descents to their ends, by B3LYP-D4 in C-PCM water, in PySCF, 6 runs (26 atoms): 82 to 1,041 s each on 8 vCPUs (AMD EPYC, Intel Xeon).", "relaxation of the lowest candidates by B3LYP-D4 in C-PCM water, in PySCF, 4 runs (26 atoms): 310 to 643 s each on 8 vCPUs (AMD EPYC, Intel Xeon).", "vibrations by B3LYP-D4 in C-PCM water, in PySCF, 8 runs (26 atoms): 689 to 1,008 s each on 16 vCPUs (AMD EPYC, Intel Xeon).", "def2-TZVPD single points in PySCF, in four functionals in SMD water, and in ωB97M-V also in C-PCM and a vacuum, 15 runs (3 to 26 atoms): 18 to 1,129 s each on 4 vCPUs (AMD EPYC).", "search by a learned potential (OrbMol-v2) plus a model of solvation, 3 runs (12 to 14 atoms): 17 to 355 s each on 16 vCPUs (AMD EPYC).", "relaxation of the lowest candidates by B3LYP-D4 in C-PCM water, in PySCF, 5 runs (3 to 14 atoms): 17 to 152 s each on 4 vCPUs (AMD EPYC).", "vibrations by B3LYP-D4 in C-PCM water, in PySCF, 5 runs (3 to 14 atoms): 7 to 368 s each on 4 vCPUs (AMD EPYC).", "search by a learned potential (OrbMol-v2) plus a model of solvation, 2 runs (3 to 4 atoms): 10 to 60 s each on 4 vCPUs (AMD EPYC)."]}